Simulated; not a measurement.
{"formula": "Cu2MgSiS4", "space_group": "Pmn2_1", "property": "point defect", "of": {"defect": "Si vacancy"}, "method": {"name": "HSE06 supercell at one k-point, with the atoms held where r²SCAN left them after a search in PBEsol, and corrected for its size", "program": "VASP 6.6.1, with our DFT code for the band gap and the permittivities, and pydefect 0.10.1 for the correction", "known_error": "This sort of defect wasn't checked systematically, but donors' levels deeper than 0.1 eV were 0.3 eV from measured ones on average, and anion vacancies' 0.5 eV."}, "notes": ["Charges from +2 to −4 were calculated, in a supercell of 64 atoms whose images lie 11.7 Å apart. There, at one mean-value k-point, away from Γ, VASP relaxed 51 defect structures with PBEsol, and then, with r²SCAN, the best at each charge that the defect held. A relaxation stops, often at its first step in the second functional, once it is predicted to gain under 4 meV more in the first or 8 meV in the second, and that gain is counted. One that runs out of steps may have up to 50 meV left. The size correction (after Kumagai and Oba) uses a static permittivity of 7.8 to 8.3 by axis.", "At a charge of −2 or above, the vacancy's holes can bond the anions around it in many ways. So further starting structures brought those anions together, or moved one towards the empty site. The most promising new structures, if any, were also relaxed in r²SCAN, and count where it finds them clearly lower. A still lower one isn't ruled out.", "The remaining notes are on the crystal's structure and ground state.", "r²SCAN puts Cu's and Ag's filled d levels too high, so such a compound's gap is typically 0.6 to 1.1 eV too narrow, and can close."], "caution": "Some of these results are doubtful; see the notes after them.", "structure": {"cell": {"a": 7.543, "b": 6.406, "c": 6.17}, "sites": [["Cu", "4b", 0.2479, 0.1766, 0], ["Mg", "2a", 0, 0.3439, 0.4897], ["Si", "2a", 0, 0.678, 0.9919], ["S", "2a", 0, 0.3587, 0.889], ["S", "2a", 0, 0.6953, 0.3389], ["S", "4b", 0.2284, 0.8379, 0.8691]], "relaxed_in": "r²SCAN", "starting_structure": "a measured one from the Crystallography Open Database"}, "values": {"host_band_gap_eV": 3.06, "stable_charges": null, "transition_levels": [{"charges": "+2/+1", "above_valence_band_eV": null, "below_conduction_band_eV": null}, {"charges": "+1/0", "above_valence_band_eV": null, "below_conduction_band_eV": null}, {"charges": "0/-2", "above_valence_band_eV": null, "below_conduction_band_eV": null}, {"charges": "-2/-3", "above_valence_band_eV": 2.08, "below_conduction_band_eV": 0.98}, {"charges": "-3/-4", "above_valence_band_eV": 2.44, "below_conduction_band_eV": 0.63}]}, "ground_state": {"method": "r²SCAN", "program": "our DFT code", "energy_above_hull_meV_per_atom": 2, "magnetic_order": "none"}, "notes_on_the_results": {"notes": ["VASP then ran HSE06 on eight of the defect's structures and on the perfect cell, with the atoms held. Those are the states that were stable in r²SCAN or might become so, and the hybrid hasn't tested any other charge. The valence-band top is the perfect cell's highest level, moved by r²SCAN's step from its k-point to the true top, and the gap of 3.1 eV is HSE06's by our DFT code.", "The study in r²SCAN has these doubts. The closed shell at a charge of 0 came out unstable beside a stable open one, from whose structure it wasn't started. So a lower form or spin of it may have been missed, and its energy and levels aren't settled. With the Fermi level at the conduction-band bottom, Mg on Si's site and a distant vacancy of Mg together may cost less, so there this vacancy may turn into such a pair. The hybrid ran only on its structures, so a level beside a charge of 0 isn't settled here either.", "A hybrid can put a charge's structures and spins in another order than r²SCAN does, and tends to favour bonds between anions. So any other one that r²SCAN had relaxed was to be repeated too, if by r²SCAN's differences of energy it would come within 0.2 eV of being stable in HSE06, or within 0.8 eV where it has more such bonds than r²SCAN's choice. That added eight runs, at a charge of +1, 0, −1 and −2. For the charge of −2, a state with one more such bond and no unpaired electron lies 0.36 eV below the first one that HSE06 ran, and takes its place. r²SCAN had put it 0.40 eV above its own choice.", "The level (0/−2) isn't settled, and came out 1.23 eV above the valence-band top and 1.83 eV below the conduction-band bottom. It takes more than one electron at once, but a charge between may be stable, so a negative U isn't shown. (−2/−3) lies 2.08 eV above the valence-band top and 0.98 eV below the conduction-band bottom. (−3/−4) lies 2.44 eV above the valence-band top and 0.63 eV below the conduction-band bottom.", "At a charge of −4, one Mg atom nearby moves 1.3 Å towards the site, and then has 4 S at 2.30 to 2.57 Å. At a charge of −3, with one unpaired electron and 55% of the atoms' spin on two S and one Cu, one Mg atom nearby moves 1.2 Å towards the site, and then has 4 S at 2.31 to 2.56 Å. At a charge of −2, one Mg atom nearby moves 1.2 Å towards the site, and then has 4 S at 2.42 to 2.51 Å, and two S have formed a bond of 2.18 Å. At a charge of 0, one S atom nearby moves 1.6 Å towards the site, and then has 2 S at 2.13 Å. At a charge of +1, with one unpaired electron and 79% of the atoms' spin on one S and two Cu, one S atom nearby moves 1.7 Å, into the empty site, and then has 2 S at 2.12 Å. At a charge of +2, one S atom nearby moves 2.1 Å, into the empty site, and then has 3 S at 2.10 to 2.19 Å.", "At a charge of +2, HSE06 leaves a force of 0.7 eV/Å, net of any in the perfect cell, on an atom, so that state might gain up to some tenths of an eV by relaxing.", "At a charge of +2 it has in effect become S on Si's site beside a vacancy of S. No barrier to that change was calculated, so a plain vacancy may persist, with other levels. Only the nearest neighbours are listed, so longer bonds may be left out.", "HSE06 often makes so wide a gap too narrow, by a few tenths of an eV or, in the widest, by over 2 eV, so levels may lie further from one edge or both than is given, and one just inside the true gap may be missed.", "Separate calculations, on this crystal or similar ones, suggest that, at a charge of 0, −1, −2, −3 or −4, the vacancy may have a lower structure than this search found, in which an atom of another element has left its own site for the empty one. So the values that this is estimated to change most aren't given, and others may be off by some tenths of an eV. The other values and notes are for the structures that were found, which may persist behind a barrier that wasn't calculated."]}, "run_times": {"this_property": ["Our DFT code, r²SCAN single point (16 atoms, 36 k-points): 9 s on 4 vCPUs (AMD EPYC).", "Our DFT code, HSE06 single point with band energies (16 atoms, 36 k-points, bands at 3 k-points): 84 s on 16 vCPUs (AMD EPYC).", "Our DFT code, r²SCAN single point with band energies (16 atoms, 64 k-points, bands at 4 k-points): 11 s on 4 vCPUs (AMD EPYC).", "Our DFT code, r²SCAN DFPT Γ-point phonons, permittivity and Born charges with their ground state (16 atoms, 54 k-points, further k-points of its own for the field's response): 63 s on 16 vCPUs (AMD EPYC).", "pydefect, finite-size charge corrections, 69 runs: 1 to 4 s each on 4 vCPUs, summing to 2.5 min.", "Its runs, timed or not, include those on the perfect crystal, and the semilocal search for the defect's structures."]}}